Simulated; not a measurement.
{"material": "amorphous SiO₂/largely crystalline HfO₂ with an oxide layer of 75% Ga and 25% C", "family": "dipole layers between amorphous silica and largely crystalline hafnia", "design": {"dopant": "C", "codopant": "Ga", "share": 75}, "added_cations_1e14_per_cm2": {"C": 1.81, "Ga": 5.44}, "method": "Learned potentials made this structure. NEP89 quenched the two films, and PET-MAD relaxed them, and then, with every mass set to 25 u, melted the middle of the stack at 5000 K, held it at 3200 K for 4.5 ps, cooled it to 1400 K in 9 ps and then to 100 K, and relaxed it. r²SCAN at 500 eV (PAW, Γ point, dipole correction) then relaxed it for up to 12 steps, towards 0.12 eV/Å. Atoms tagged 0 stayed where the potentials put them, and those tagged 2 moved as one body. The undoped stacks' and crystalline oxides' values were calculated beforehand in the DFT code, with the same PAW files. A threshold shift is the vacuum step of a blank, which is the same stack with a layer of HfO₂, less this stack's. In trials with C alone, no chain of bonds joined the silica to the hafnia in 12 of 16 cells. The shift of such a cell is that of two separate faces with the oxide between them, and not of a bonded gate stack. About half of the carbon was free CO₂.", "check_against_measurements": "This method missed its check: for six elements, differences between mean shifts were 0.32 V off, where 0.25 was allowed and predicting no change gives 0.44. That supports a large change's direction, and not its size. The other quantities are unchecked. No measured shift was compared for C. No measured shift was compared for Ga.", "limits": "There is no silicon channel, gate metal or fixed charge, and the layer was put at the interface by hand. The potentials have no explicit long-range electrostatics. PET-MAD's energies favour large dipoles more than r²SCAN's do, so it probably exaggerates differences between layers. The slab's free faces can set its gap. The melt's height is fixed by an assumed volume for each oxide, which the added thickness mostly repeats.", "note": "This is one small glass. Its step scatters from glass to glass by 0.6 to 1.2 V, depending on the layer, so only the mean of many is a prediction. A state's shares are as the DFT code divides it among the atoms, and another division would give other shares.", "zero_of_the_shifts": "The blank only adds HfO₂ to HfO₂, which should shift nothing, yet its vacuum step lies 0.26 ± 0.05 V from that of the stack with no layer, for an unknown cause. So the zero of these shifts is unsure by about that much, and those from the blank were mostly more negative than the measured ones.", "threshold_shift_of_all_cells_V": {"mean": 0.051, "standard_error": 0.082, "cells": 126, "mean_from_the_stack_with_no_layer": 0.314}, "r2SCAN": {"vacuum_step_hafnia_less_silica_eV": -2.821, "slab_gap_eV": 3.229, "highest_filled_state_shares": {"Si": 0.03, "O": 0.96, "Hf": 0.0, "Ga": 0.01, "C": 0.0}, "lowest_empty_state_shares": {"Si": 0.0, "O": 0.46, "Hf": 0.28, "Ga": 0.25, "C": 0.0}, "threshold_shift_V": 1.295, "largest_force_left_eV_per_angstrom": 0.231, "dopants": {"C": {"effective_coordination_number": 2.9, "oxygen_bond_angstrom": 1.279, "share_of_its_oxygens_on_Si": 0.0, "share_of_its_oxygens_on_Hf": 0.67}, "Ga": {"effective_coordination_number": 3.82, "oxygen_bond_angstrom": 1.845, "share_of_its_oxygens_on_Si": 0.33, "share_of_its_oxygens_on_Hf": 0.44}}, "Si_O_Si_bridges": 45, "oxygens_on_one_Si": 6, "O_O_bonds": 0}, "structure_from_the_learned_potentials": {"cell_angstrom": [10.5, 10.5, 29.0], "elements": "Si Si O O Si O Si O Si Si O O O O O O Si O O Si O O Si O O O O O Si O O O O Si O O Si Si O O Si O Si Si O O Si Si O O O O O O Si O O O O O O O Si O O Si O Si Si O O Si O O O Hf Hf O Hf Hf O Hf Hf O O O O O O Hf O O O O O O O O O Hf Hf O O O Hf Hf O O O Hf O O O O Hf O Hf O O Hf Hf O Hf Hf Hf Hf O O O O O Hf O Hf O O O O O Hf O O O Hf O O O O Ga C O Ga Ga Ga O O Ga Ga O O O O O C O", "tags": "101011110001111000100001101100000001100111100011101010011100011000010001112212221112122122111221222121121112122221211122121121211122221121211122111111111111111111111", "positions_angstrom": [[10.054, 5.061, 10.827], [3.743, 7.962, 6.223], [3.052, 7.588, 17.783], [6.683, 7.696, 8.118], [9.464, 5.953, 12.909], [1.347, 7.974, 9.475], [6.771, 9.772, 11.994], [2.694, 5.61, 9.258], [7.82, 4.75, 7.276], [2.595, 2.684, 7.553], [5.491, 1.182, 6.39], [2.698, 0.089, 12.512], [4.756, 6.536, 12.913], [5.474, 10.405, 12.788], [6.505, 9.994, 10.376], [7.615, 5.301, 8.795], [2.109, 6.927, 8.533], [10.08, 1.79, 8.389], [5.923, 6.684, 10.486], [6.416, 6.373, 9.003], [4.412, 10.348, 8.352], [3.906, 3.559, 7.872], [4.159, 0.345, 6.815], [7.712, 1.985, 16.325], [8.266, 10.125, 12.467], [9.396, 4.462, 7.113], [4.253, 0.697, 10.628], [4.193, 8.601, 11.411], [6.806, 7.455, 6.506], [1.114, 6.364, 7.401], [6.284, 1.548, 8.886], [2.072, 2.208, 8.989], [2.573, 7.153, 5.371], [4.028, 4.717, 8.993], [5.128, 5.672, 8.34], [0.041, 3.715, 10.088], [10.224, 7.87, 9.568], [6.64, 1.864, 7.32], [7.368, 5.939, 6.251], [4.071, 4.09, 13.53], [1.726, 1.42, 12.314], [0.416, 5.605, 12.142], [9.499, 9.01, 12.358], [9.496, 8.738, 6.578], [3.752, 9.564, 5.923], [1.523, 3.654, 6.879], [4.103, 10.172, 11.883], [0.572, 2.231, 9.646], [4.348, 4.136, 10.508], [0.493, 5.216, 5.183], [6.651, 8.204, 12.324], [6.892, 3.44, 7.043], [1.059, 1.556, 13.764], [9.544, 8.254, 8.14], [1.056, 6.641, 5.809], [9.939, 6.291, 9.776], [9.771, 8.866, 10.743], [0.694, 1.327, 11.004], [3.296, 7.754, 7.788], [2.926, 1.389, 6.662], [8.011, 1.134, 6.923], [0.166, 9.507, 13.301], [4.106, 3.404, 11.959], [10.473, 7.84, 5.626], [5.292, 7.533, 5.891], [9.605, 1.288, 6.895], [10.063, 10.273, 6.513], [5.397, 0.372, 9.548], [0.107, 3.94, 6.175], [7.954, 8.522, 6.036], [10.096, 2.412, 5.787], [5.334, 7.463, 11.776], [3.221, 2.287, 19.885], [5.67, 0.457, 18.081], [1.915, 4.043, 22.0], [8.634, 0.542, 23.382], [6.982, 2.146, 18.2], [4.633, 7.548, 21.806], [3.388, 0.544, 23.391], [6.049, 2.294, 22.281], [5.188, 6.138, 15.948], [1.663, 9.374, 17.967], [1.777, 2.24, 18.456], [9.885, 4.046, 21.796], [0.482, 2.274, 20.172], [9.884, 0.545, 21.799], [4.684, 2.298, 23.758], [5.714, 9.305, 20.171], [4.634, 0.548, 21.804], [0.801, 5.794, 22.281], [8.174, 4.858, 17.019], [8.452, 9.238, 20.141], [8.196, 0.386, 18.309], [9.882, 7.546, 21.796], [1.914, 7.546, 22.001], [0.711, 4.09, 18.33], [9.932, 2.297, 23.756], [7.492, 9.295, 23.805], [7.491, 5.79, 23.81], [7.088, 9.271, 18.666], [6.048, 9.294, 22.283], [3.232, 5.777, 19.669], [6.01, 3.994, 18.267], [2.241, 2.295, 23.817], [9.641, 7.575, 19.669], [9.667, 0.507, 19.705], [4.631, 9.291, 15.848], [2.242, 9.295, 23.816], [0.455, 9.314, 20.011], [3.386, 7.544, 23.393], [7.163, 0.544, 21.99], [4.634, 4.052, 21.806], [1.914, 0.544, 22.003], [3.2, 9.302, 19.689], [0.801, 2.294, 22.285], [5.77, 2.209, 20.083], [7.059, 5.867, 18.221], [5.736, 5.815, 20.094], [9.933, 9.291, 23.756], [8.637, 7.541, 23.382], [9.778, 4.102, 19.739], [7.49, 2.292, 23.804], [4.322, 0.529, 19.695], [4.304, 7.569, 19.693], [0.8, 9.294, 22.284], [1.723, 5.957, 18.33], [7.164, 4.044, 21.991], [0.521, 7.555, 18.124], [6.532, 4.152, 14.513], [9.364, 0.646, 15.624], [7.16, 7.542, 21.998], [3.386, 4.044, 23.392], [9.932, 5.792, 23.753], [8.637, 4.042, 23.38], [0.526, 5.9, 20.132], [1.346, 9.716, 16.108], [4.683, 5.795, 23.768], [3.105, 0.618, 17.856], [2.24, 5.795, 23.812], [4.556, 4.037, 19.664], [9.116, 7.518, 12.835], [8.494, 5.68, 19.668], [4.685, 9.297, 23.762], [6.046, 5.792, 22.289], [5.666, 7.642, 18.15], [8.661, 5.054, 11.733], [5.4, 2.468, 12.302], [9.228, 2.778, 14.962], [4.422, 0.44, 16.445], [2.574, 3.954, 16.751], [8.523, 2.577, 19.406], [5.407, 2.684, 14.106], [4.503, 7.672, 16.531], [0.505, 0.094, 14.7], [2.655, 2.695, 11.915], [2.03, 2.905, 16.347], [8.221, 4.352, 15.256], [5.164, 5.447, 14.253], [0.537, 0.651, 18.222], [8.198, 7.673, 18.14], [4.928, 1.932, 15.658], [9.253, 5.521, 14.413], [2.324, 5.149, 16.424], [8.807, 1.779, 15.618], [3.329, 3.78, 17.862]]}, "structure_after_r2SCAN": {"cell_angstrom": [10.5, 10.5, 29.0], "elements": "Si Si O O Si O Si O Si Si O O O O O O Si O O Si O O Si O O O O O Si O O O O Si O O Si Si O O Si O Si Si O O Si Si O O O O O O Si O O O O O O O Si O O Si O Si Si O O Si O O O Hf Hf O Hf Hf O Hf Hf O O O O O O Hf O O O O O O O O O Hf Hf O O O Hf Hf O O O Hf O O O O Hf O Hf O O Hf Hf O Hf Hf Hf Hf O O O O O Hf O Hf O O O O O Hf O O O Hf O O O O Ga C O Ga Ga Ga O O Ga Ga O O O O O C O", "tags": "101011110001111000100001101100000001100111100011101010011100011000010001112212221112122122111221222121121112122221211122121121211122221121211122111111111111111111111", "positions_angstrom": [[10.082, 5.032, 10.872], [3.743, 7.962, 6.223], [2.407, 7.663, 17.169], [6.683, 7.696, 8.118], [9.526, 5.972, 12.953], [1.315, 7.935, 9.501], [6.729, 9.759, 11.983], [2.7, 5.615, 9.268], [7.82, 4.75, 7.276], [2.595, 2.684, 7.553], [5.491, 1.182, 6.39], [2.737, 0.2, 12.585], [4.535, 6.622, 12.813], [5.466, 10.443, 12.782], [6.462, 9.977, 10.374], [7.615, 5.301, 8.795], [2.109, 6.927, 8.533], [10.08, 1.79, 8.389], [5.914, 6.705, 10.486], [6.416, 6.373, 9.003], [4.412, 10.348, 8.352], [3.906, 3.559, 7.872], [4.159, 0.345, 6.815], [7.18, 1.917, 15.513], [8.235, 10.08, 12.419], [9.396, 4.462, 7.113], [4.253, 0.767, 10.621], [4.152, 8.692, 11.346], [6.806, 7.455, 6.506], [1.114, 6.364, 7.401], [6.284, 1.548, 8.886], [2.072, 2.208, 8.989], [2.573, 7.153, 5.371], [4.028, 4.717, 8.993], [5.128, 5.672, 8.34], [0.051, 3.656, 10.187], [10.195, 7.77, 9.522], [6.64, 1.864, 7.32], [7.368, 5.939, 6.251], [4.016, 4.087, 13.456], [1.69, 1.431, 12.202], [0.454, 5.664, 12.152], [9.428, 8.944, 12.233], [9.496, 8.738, 6.578], [3.752, 9.564, 5.923], [1.523, 3.654, 6.879], [4.094, 10.245, 11.873], [0.573, 2.211, 9.619], [4.375, 4.134, 10.493], [0.493, 5.216, 5.183], [6.551, 8.202, 12.361], [6.892, 3.44, 7.043], [0.841, 1.649, 13.537], [9.544, 8.254, 8.14], [1.056, 6.641, 5.809], [9.952, 6.187, 9.749], [9.556, 8.702, 10.648], [0.715, 1.214, 10.895], [3.296, 7.754, 7.788], [2.926, 1.389, 6.662], [8.011, 1.134, 6.923], [0.221, 9.513, 12.921], [4.088, 3.378, 11.905], [10.473, 7.84, 5.626], [5.292, 7.533, 5.891], [9.605, 1.288, 6.895], [10.063, 10.273, 6.513], [5.384, 0.386, 9.536], [0.107, 3.94, 6.175], [7.954, 8.522, 6.036], [10.096, 2.412, 5.787], [5.243, 7.515, 11.712], [2.466, 2.414, 19.284], [4.993, 0.451, 17.523], [1.132, 4.155, 21.33], [7.852, 0.654, 22.712], [6.224, 2.15, 17.392], [3.85, 7.659, 21.137], [2.605, 0.656, 22.722], [5.266, 2.405, 21.611], [4.939, 6.266, 15.728], [0.985, 9.433, 17.512], [1.072, 2.366, 17.813], [9.103, 4.158, 21.126], [-0.289, 2.421, 19.482], [9.102, 0.656, 21.13], [3.901, 2.409, 23.088], [4.975, 9.424, 19.56], [3.851, 0.659, 21.134], [0.019, 5.906, 21.612], [7.878, 4.752, 16.973], [7.738, 9.359, 19.493], [7.495, 0.448, 17.575], [9.1, 7.657, 21.127], [1.131, 7.658, 21.332], [0.044, 4.197, 17.647], [9.149, 2.408, 23.086], [6.709, 9.407, 23.136], [6.709, 5.902, 23.141], [6.39, 9.352, 18.057], [5.266, 9.406, 21.614], [2.495, 5.864, 19.04], [5.38, 4.074, 17.633], [1.458, 2.406, 23.147], [8.908, 7.657, 19.018], [8.917, 0.682, 19.021], [4.096, 9.364, 15.25], [1.46, 9.406, 23.146], [-0.274, 9.425, 19.396], [2.604, 7.656, 22.724], [6.381, 0.656, 21.32], [3.851, 4.163, 21.136], [1.131, 0.656, 21.334], [2.469, 9.41, 19.073], [0.018, 2.405, 21.615], [5.015, 2.295, 19.387], [6.306, 5.96, 17.677], [4.998, 5.915, 19.412], [9.15, 9.402, 23.086], [7.855, 7.652, 22.713], [8.923, 4.235, 18.906], [6.708, 2.403, 23.135], [3.612, 0.654, 19.07], [3.56, 7.667, 19.068], [0.017, 9.405, 21.615], [1.023, 6.045, 17.675], [6.381, 4.156, 21.321], [-0.163, 7.664, 17.506], [6.482, 4.323, 14.433], [8.92, 0.587, 15.03], [6.378, 7.654, 21.328], [2.604, 4.156, 22.723], [9.15, 5.903, 23.083], [7.854, 4.153, 22.711], [-0.236, 5.983, 19.437], [0.983, 9.749, 15.647], [3.901, 5.906, 23.098], [2.466, 0.786, 17.26], [1.458, 5.906, 23.143], [3.845, 4.103, 18.992], [9.085, 7.52, 12.913], [7.699, 5.873, 19.218], [3.903, 9.408, 23.092], [5.264, 5.903, 21.619], [4.972, 7.802, 17.64], [8.713, 5.029, 11.827], [5.408, 2.482, 12.289], [9.12, 2.803, 14.94], [3.775, 0.481, 15.906], [1.992, 4.076, 16.104], [7.762, 2.576, 18.735], [5.454, 2.764, 14.071], [3.909, 7.763, 15.988], [0.19, 0.157, 14.301], [2.624, 2.708, 11.834], [1.438, 3.041, 15.695], [8.188, 4.418, 15.172], [5.042, 5.493, 14.067], [-0.137, 0.743, 17.6], [7.487, 7.73, 17.487], [4.687, 2.033, 15.572], [9.366, 5.548, 14.488], [1.787, 5.285, 15.792], [8.449, 1.742, 15.156], [2.704, 3.879, 17.245]]}, "run_times": ["melt and quench of 2 cells with the learned potential PET-MAD, 64 runs (165 atoms): 2,053 to 5,381 s each on 4 vCPUs (AMD EPYC, Intel Xeon).", "r²SCAN relaxation, 126 runs (165 atoms): 139 to 1,157 s each on 16 vCPUs (AMD EPYC, Intel Xeon).", "HSE06 single point, 4 runs (165 atoms): 400 to 751 s each on 16 vCPUs (AMD EPYC, Intel Xeon)."]}